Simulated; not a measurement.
{"formula": "CsCdAuS2", "space_group": "Cmme", "property": "relaxed structure and ground state", "method": {"name": "SCAN", "program": "VASP 6.6.1", "in_general": "The crystal is relaxed with density functional theory in VASP, a plane-wave PAW code, using SCAN, a meta-GGA functional, with spin. DFT starts from a learned potential's guess (PET-MAD or PET-OMat) where that lies near the starting structure, and from the starting structure too where the guess goes far. A few collinear magnetic orders are tried wherever a moment survives, and the relaxation keeps the starting symmetry unless such an order lowers it. All this is at 0 K, for perfectly ordered crystals, without zero-point energy, spin–orbit coupling, a Hubbard U or long-range dispersion forces. VASP gives the energies, forces and stresses, and our own optimiser moves the atoms and the cell, with the stress corrected for the finite cutoff."}, "values": {"volume_Å3_per_atom": 28.48, "density_g_per_cm3": 5.91, "formation_energy_eV_per_atom": -0.89, "band_gap_eV": 2.57, "least_direct_gap_eV": 2.83, "magnetic_order": "none"}, "structure": {"cell": {"a": 6.69, "b": 14.031, "c": 6.068}, "sites": [["Cs", "4g", 0, 0.25, 0.2704], ["Cd", "4a", 0.25, 0, 0], ["Au", "4d", 0, 0, 0.5], ["S", "8m", 0, 0.1068, 0.7881]], "relaxed_in": "SCAN", "starting_structure": "a measured one from the Crystallography Open Database", "before_relaxation": {"space_group": "Cmme", "cell": {"a": 6.583, "b": 14.055, "c": 6.037}, "sites": [["Cs", "4g", 0, 0.25, 0.2719], ["Cd", "4a", 0.25, 0, 0], ["Au", "4d", 0, 0, 0.5], ["S", "8m", 0, 0.1087, 0.7881]]}}, "measured": ["Measured at an unlisted temperature: a = 6.583 Å, b = 14.055 Å and c = 6.037 Å (Chemistry - A European Journal, 1998; COD 1510375). The relaxed volume is 2.0% larger. In the measured cell, the relaxed fractional coordinates put every atom within 0.03 Å of its measured place."], "notes_on_the_results": {"notes": ["Relaxed CsCdAuS₂: space group Cmme, 10 atoms in the primitive cell, 28.48 Å³ per atom, 5.91 g/cm³", "Neighbours: Cs has 8 S (2 at 3.55, 2 at 3.73 and 4 at 3.92 Å) and 2 Au at 3.77 Å [CsS₈ cube]. Cd has 4 S at 2.59 Å [CdS₄ tetrahedron, angles 99 to 120°]. Au has 2 S at 2.30 Å (180° apart). S has 1 Au at 2.30 Å, 2 Cd at 2.59 Å and 4 Cs (1 at 3.55, 1 at 3.73 and 2 at 3.92 Å). The shortest Cd–Cd distance is 3.34 Å, Au–Au 3.34 Å and Cd–Au 3.46 Å.", "Formation energy: −0.890 eV per atom, from bcc Cs (space group Im-3m), hcp Cd (space group P6_3/mmc), fcc Au (space group Fm-3m) and orthorhombic S₈ (space group Fddd).", "Magnetism: no moments survive from a start with parallel spins.", "Band gap (SCAN): 2.57 eV, indirect, from the zone-boundary point k = (0, 1, 0.5) to a point near k = (0, 0, 0.1). The least direct gap is 2.83 eV, at a point near k = (0, 0, 0.13). Here k is in the reciprocal axes of the conventional cell."]}, "run_times": {"this_calculation": ["VASP, SCAN single point, 2 runs (10 atoms): 2.2 min (16 k-points, spin-polarised, light settings) and 4.2 min (96 k-points) on 4 vCPUs (Intel Xeon).", "The learned potential PET-OMat, finite-difference Hessian to precondition DFT's relaxation (10 atoms): 7 s on 4 vCPUs (Intel Xeon).", "VASP, SCAN relaxation (10 atoms, 16 k-points, 4 steps): 3.2 min on 16 vCPUs (Intel Xeon).", "VASP, SCAN single point with band energies (10 atoms, 36 k-points, bands at 117 k-points): 6.6 min on 16 vCPUs (Intel Xeon).", "Together these used 3.0 vCPU-hours."]}}